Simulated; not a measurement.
{"formula": "Ni12Cu3Zn", "space_group": "P4/mmm", "property": "magnetic ground state among collinear orders", "method": {"name": "r²SCAN", "program": "dft", "known_error": "On metals of V to Ni other than oxides and halides in our tests, it told rightly whether a magnet has a net moment or is an antiferromagnet in 82 of 96, made strong magnets' net moments 14% too large on average, and gave moments to 13 of 22 that have no magnetic order. Its competing phases and elements may have used any of our builds. Put on one zero, their energies agreed within 0.13 meV per atom in nine of ten, but about one magnetic run in fifty ended in another state."}, "notes": ["The moments are spins alone, and a site's is that within a sphere whose radius is about 0.4 of its atom's shortest bond.", "A label such as Ni1 counts that element's sites, in the structure's order.", "Moments that are too large can reverse the polarisation's sign, as they do in iron.", "In our tests r²SCAN made most magnetic metals' net moments too large, a few by over half. A weak moment can be several times too large, and even a large one may not be real."], "caution": "Some of these results are doubtful; see the notes after them.", "structure": {"cell": {"a": 3.507, "c": 14.02}, "sites": [["Ni", "1a", 0, 0, 0], ["Ni", "1b", 0, 0, 0.5], ["Ni", "2g", 0, 0, 0.2488], ["Ni", "4i", 0, 0.5, 0.1243], ["Ni", "4i", 0, 0.5, 0.373], ["Cu", "1c", 0.5, 0.5, 0], ["Cu", "2h", 0.5, 0.5, 0.2487], ["Zn", "1d", 0.5, 0.5, 0.5]], "relaxed_in": "r²SCAN", "starting_structure": "a calculated one from the Alexandria database"}, "values": {"magnetic_order": "ferromagnetic", "kind_of_order_is_decided_in_this_method": true, "net_moment_μB_per_formula_unit": 6.5, "magnetisation_T": 0.44, "site_moments_μB": {"Ni1": 0.66, "Ni2": 0.51, "Ni3": 0.59, "Ni4": 0.62, "Ni5": 0.56, "Cu2": 0.03}, "spin_polarisation_at_fermi_level_percent": -56, "list_of_orders": [{"order": "parallel spins", "energy_meV_per_magnetic_atom": 0}, {"order": "spins opposed in all of the Ni3–Ni5 pairs at 2.47 Å, none of the Ni3–Ni4 pairs at 2.47 Å and none of the Ni1–Ni3 pairs at 3.49 Å", "energy_meV_per_magnetic_atom": 15.6}, {"order": "spins opposed in none of the Ni3–Ni5 pairs at 2.47 Å, all of the Ni3–Ni4 pairs at 2.47 Å and all of the Ni1–Ni3 pairs at 3.49 Å", "energy_meV_per_magnetic_atom": 16.8}]}, "ground_state": {"method": "r²SCAN", "program": "dft", "energy_above_hull_meV_per_atom": 46}, "notes_on_the_results": {"notes": ["By their coarse meshes of k-points, the list's energies can be several meV off.", "The polarisation is averaged over about 0.1 eV, and is negative since it favours the minority spin.", "This is the lowest state found from 34 collinear starts. The list's distances and energies, per Ni, are from rougher runs with fewer k-points, on the structure relaxed from parallel spins. With the two compared states relaxed and with the full k-points, the best other state lies 19.7 meV per Ni higher. The list leaves out further states, from +45 up."]}}